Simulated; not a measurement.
{"formula": "Rb3Ca2UTe6", "space_group": "C2/m", "property": "relaxed structure and formation energy", "method": {"name": "r²SCAN+rVV10", "program": "dft", "known_error": "On compounds of Pa to Cm in our tests, with or without rVV10, it missed over 50 measured formation enthalpies by 0.07 to 0.08 eV per atom and 147 volumes by 2.2% on average. Its competing phases and elements may have used any of our builds. Put on one zero, their energies agreed within 0.13 meV per atom in nine of ten, but about one magnetic run in fifty ended in another state."}, "notes": ["A learned potential took the relaxation's first steps, and DFT finished it. No distortion of lower symmetry was looked for, except any that an order of spins or orbitals brings, so the crystal may be unstable against one.", "The values with spin–orbit coupling rest on a further run, with no atom moved and the spins started along c. All the others leave it out. With Pa to Cm we haven't tested the coupling's effect on the formation energy against measurement, and it can differ much between functionals and between programs.", "The hull is built from a list of measured and predicted phases of these elements, in the same method. Most of those were relaxed by a learned potential and then loosely by DFT, which in a few left the potential's cell as it was.", "In our tests the cohesive energies of Th to Cm missed by up to 1 eV per atom.", "A label such as Rb1 counts that element's sites, in the structure's order.", "The formation energy is relative to bcc Rb, fcc Ca, α-U and trigonal Te.", "Our list of phases has no other structure of this formula, so none was compared.", "A partly filled 5f shell has several states in r²SCAN, and a calculation can end in one that is up to 0.1 eV per atom above the lowest, with another gap and another ranking of the magnetic orders.", "The moments on uranium are the spins alone, without the orbital moment, which opposes the spin and is usually as large or larger. The real moments on uranium, and their order, may be quite different, or they may vanish.", "Uranium has no stable isotope, so this crystal is radioactive.", "Its gap is called direct or indirect in the zone of the magnetic cell, which is twice as large as the crystal's primitive cell and folds its bands.", "With moments on an open 5f shell, the gap in r²SCAN+rVV10 was typically one to two thirds of HSE06's in our tests, both without spin–orbit coupling, which may narrow them.", "With spin–orbit coupling a gap in r²SCAN+rVV10 is usually too narrow, so it needn't be nearer the real one than the gap without.", "r²SCAN+rVV10 can choose the wrong magnetic order, or give one to a crystal that really has none."], "caution": "Some of these results are doubtful; see the notes after them.", "structure": {"cell": {"a": 7.891, "b": 13.655, "c": 8.795, "beta": 107.34}, "sites": [["Rb", "2a", 0, 0, 0], ["Rb", "4g", 0, 0.327, 0], ["Ca", "4h", 0, 0.1658, 0.5], ["U", "2d", 0, 0.5, 0.5], ["Te", "4i", 0.253, 0, 0.7041], ["Te", "8j", 0.2252, 0.3417, 0.7013]], "relaxed_in": "r²SCAN+rVV10", "before_relaxation": {"source": "a calculated one from the Alexandria database", "space_group": "C2/m", "cell": {"a": 7.978, "b": 13.814, "c": 8.905, "beta": 107.35}, "sites": [["Rb", "2a", 0, 0, 0], ["Rb", "4g", 0, 0.3278, 0], ["Ca", "4h", 0, 0.166, 0.5], ["U", "2d", 0, 0.5, 0.5], ["Te", "4i", 0.2537, 0, 0.7005], ["Te", "8j", 0.2235, 0.3426, 0.6988]]}}, "values": {"formation_energy_eV_per_atom": -1.428, "energy_above_hull_meV_per_atom": 0, "cohesive_energy_eV_per_atom": 3.76, "band_gap_eV": 1.11, "gap_is_direct": false, "least_direct_gap_eV": 1.15, "density_g_per_cm3": 4.92, "volume_Å3_per_atom": 37.69, "magnetic_order": "antiferromagnetic", "kind_of_order_is_decided_in_this_method": true, "net_moment_μB_per_formula_unit": 0.0, "formation_energy_with_spin_orbit_eV_per_atom": -1.435, "band_gap_with_spin_orbit_eV": 1.0, "dimensions_of_bonding": 3, "is_polar": false, "nearest_neighbours_Å": {"U–Te": 3.02, "Ca–Te": 3.18, "Rb–Te": 3.59}, "neighbours": {"Rb1": "6 Te (4 at 3.59 and 2 at 3.72 Å) [RbTe₆ octahedron, angles 74 to 106°]", "Rb2": "6 Te (2 at 3.59, 2 at 3.62 and 2 at 3.68 Å) [RbTe₆ octahedron, angles 73 to 104°]", "Ca": "6 Te (2 at 3.18 and 4 at 3.19 Å) [CaTe₆ octahedron, angles 82 to 95°]", "U": "6 Te at 3.02 Å [UTe₆ octahedron]", "Te1": "1 U at 3.02 Å, 2 Ca at 3.19 Å and 3 Rb (2 at 3.62 and 1 at 3.72 Å)", "Te2": "1 U at 3.02 Å, 2 Ca at 3.18 and 3.19 Å and 3 Rb (2 at 3.59 and 1 at 3.68 Å)"}, "lowest_mixture_of_other_formulas": [{"formula": "Rb2CaUTe4", "space_group": "P2/m", "share_of_atoms": 0.667, "formation_energy_eV_per_atom": -1.401, "structure_is_from": "Alexandria"}, {"formula": "CaTe", "space_group": "Fm-3m", "share_of_atoms": 0.167, "formation_energy_eV_per_atom": -1.927, "structure_is_from": "the Materials Project"}, {"formula": "Rb2Te2", "space_group": "Pbam", "share_of_atoms": 0.167, "formation_energy_eV_per_atom": -1.033, "structure_is_from": "the Materials Project"}], "energy_above_that_mixture_meV_per_atom": 0}, "notes_on_the_results": {"notes": ["Through its 6 Te, Ca shares edges with 3 Ca and 3 U. Through its 6 Te, U shares edges with 6 Ca. That count leaves out Rb.", "The relaxed crystal is itself among the listed phases, one from Alexandria.", "Its band edges weren't searched for again with spin–orbit coupling, so its gap with that may be too wide."]}, "run_times": {"relaxation_and_ground_state": ["The learned potential PET-OMat, first guess at the structure, which DFT may not use (12 atoms): 15 s on 4 vCPUs (Intel Xeon).", "r²SCAN+rVV10 single point, 2 runs (12 atoms): 25 s (45 k-points, light settings) and 32 s (3×3×3 k-mesh, spin-polarised) on 4 vCPUs (Intel Xeon).", "r²SCAN+rVV10 single point, 10 runs (spin-polarised): from 11 s (12 atoms, 60 k-points, light settings) to 43 s (24 atoms, 32 k-points, light settings) on 16 vCPUs, summing to 3.4 min.", "r²SCAN+rVV10 relaxation, 5 runs (spin-polarised): from 36 s (12 atoms, 45 k-points, 2 steps) to 2.4 min (24 atoms, 48 k-points, 2 steps) on 16 vCPUs, summing to 7.8 min.", "r²SCAN+rVV10 single point with band energies, 3 runs (24 atoms, spin-polarised): from 14 s (9 k-points, bands at 12 k-points) to 2.9 min (48 k-points, bands at 62 k-points) on 16 vCPUs, summing to 4.7 min.", "r²SCAN+rVV10+SOC single point with band energies (24 atoms, 9 k-points, bands at 12 k-points): 41 s on 16 vCPUs (AMD EPYC).", "Together these used 4.5 vCPU-hours."]}}